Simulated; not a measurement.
{"formula": "Ca4BiAsN", "space_group": "I4mm", "property": "relaxed structure and formation energy", "method": {"name": "r²SCAN+rVV10", "program": "our DFT code"}, "notes": ["A learned potential took the relaxation's first steps, and DFT finished it. No distortion of lower symmetry was looked for, except any that an order of spins or orbitals brings, so the crystal may be unstable against one.", "The values with spin–orbit coupling rest on a further run, with no atom moved. All the others leave it out. In our tests on six compounds, our DFT code and VASP differed by 0.01 eV per atom on average in the coupling's effect on the formation energy.", "The hull is built from a list of measured and predicted phases of these elements, in the same method. Most of those were relaxed by a learned potential and then loosely by DFT, which in a few left the potential's cell as it was.", "Without spin–orbit coupling, which lowers free atoms of Tl, Pb, Bi and Po, the cohesive energy is too high.", "The states at the Fermi level are averaged over about 0.1 eV.", "A label such as Ca1 counts that element's sites, in the structure's order.", "Our list of phases has no other structure of this formula, so none was compared."], "structure": {"cell": {"a": 4.706, "c": 15.676}, "sites": [["Ca", "2a", 0, 0, 0], ["Ca", "2a", 0, 0, 0.323], ["Ca", "4b", 0, 0.5, 0.1523], ["Bi", "2a", 0, 0, 0.7999], ["As", "2a", 0, 0, 0.5209], ["N", "2a", 0, 0, 0.1577]], "relaxed_in": "r²SCAN+rVV10", "before_relaxation": {"source": "a calculated one from the Open Quantum Materials Database", "space_group": "I4mm", "cell": {"a": 4.734, "c": 15.781}, "sites": [["Ca", "2a", 0, 0, 0], ["Ca", "2a", 0, 0, 0.3218], ["Ca", "4b", 0, 0.5, 0.152], ["Bi", "2a", 0, 0, 0.7998], ["As", "2a", 0, 0, 0.5203], ["N", "2a", 0, 0, 0.1571]]}}, "values": {"formation_energy_eV_per_atom": -1.169, "energy_above_hull_meV_per_atom": 96, "cohesive_energy_eV_per_atom": 3.92, "band_gap_eV": 0.0, "states_at_fermi_level_per_eV_per_atom": 0.41, "unenhanced_sommerfeld_coefficient_mJ_per_K2_per_mol_of_atoms": 0.95, "density_g_per_cm3": 4.38, "volume_Å3_per_atom": 24.8, "magnetic_order": "none", "formation_energy_with_spin_orbit_eV_per_atom": -1.181, "band_gap_with_spin_orbit_eV": 0.0, "states_at_fermi_level_with_spin_orbit_per_eV_per_atom": 0.44, "dimensions_of_bonding": 3, "is_polar": true, "nearest_neighbours_Å": {"Ca–N": 2.35, "Ca–As": 3.1, "Ca–Bi": 3.14}, "neighbours": {"Ca1": "1 N at 2.47 Å, 1 Bi at 3.14 Å, 4 As at 3.34 Å and 4 Ca at 3.35 Å", "Ca2": "1 N at 2.59 Å, 1 As at 3.10 Å and 4 Bi at 3.35 Å", "Ca3": "2 N at 2.35 Å (176° apart), 2 As at 3.13 Å and 2 Bi at 3.30 Å [CaN₂As₂, with angles of 91, 98 and 176°]", "Bi": "9 Ca (1 at 3.14, 4 at 3.30 and 4 at 3.35 Å)", "As": "9 Ca (1 at 3.10, 4 at 3.13 and 4 at 3.34 Å)", "N": "6 Ca (4 at 2.35, 1 at 2.47 and 1 at 2.59 Å) [NCa₆ octahedron, uneven bonds]"}, "shortest_distances_of_other_pairs_Å": {"Ca–Ca": 3.33}, "lowest_mixture_of_other_formulas": [{"formula": "Ca3BiN", "space_group": "Pm-3m", "share_of_atoms": 0.714, "formation_energy_eV_per_atom": -1.254, "structure_is_from": "the Materials Project"}, {"formula": "CaAs", "space_group": "P-62m", "share_of_atoms": 0.286, "formation_energy_eV_per_atom": -1.292, "structure_is_from": "the Materials Project"}], "energy_above_that_mixture_meV_per_atom": 96}, "notes_on_the_results": {"notes": ["Through its 4 As and 1 N, Ca1 shares faces with 4 Ca, edges with 4 Ca, and corners with 17 Ca (Ca–As/N–Ca 84 to 180°). Through its 1 As and 1 N, Ca2 shares corners with 13 Ca (Ca–N/As–Ca 84 to 180°). Through its 2 As and 2 N, Ca3 shares faces with 2 Ca, edges with 4 Ca, and corners with 12 Ca (Ca–N/As–Ca 92 to 176°). That count leaves out Bi.", "The formation energy is relative to fcc Ca, rhombohedral Bi, grey As and N₂ molecules.", "No lower state came from starting with parallel or opposed spins."], "on_the_method": {"known_error": "On compounds with a large volume per atom in our tests, it missed measured formation enthalpies by 0.06 eV per atom and volumes by 1.7% on average. Its competing phases and elements may have used any of our builds. Put on one zero, their energies agreed within 0.13 meV per atom in nine of ten, but about one magnetic run in fifty ended in another state."}}, "run_times": {"relaxation_and_ground_state": ["The learned potential PET-MAD, first guess at the structure, which DFT may not use (7 atoms): 13 s on 4 vCPUs (Intel Xeon).", "Our DFT code, r²SCAN+rVV10 single point, 7 runs (7 atoms): from 7 s (243 k-points, light settings) to 33 s (512 k-points) on 4 vCPUs, summing to 1.9 min.", "Our DFT code, r²SCAN+rVV10 single point, 3 runs (14 atoms, spin-polarised, light settings): from 8 s (128 k-points) to 11 s (144 k-points) on 16 vCPUs (AMD EPYC), summing to 28 s.", "Our DFT code, r²SCAN+rVV10 relaxation (7 atoms, 243 k-points, 5 steps): 6 s on 16 vCPUs (AMD EPYC).", "Our DFT code, r²SCAN+rVV10 single point with band energies (7 atoms, 243 k-points, bands at 128 k-points): 5 s on 16 vCPUs (AMD EPYC).", "Our DFT code, r²SCAN+rVV10 single point with density of states (7 atoms, 147 k-points, 1,176-point k-mesh for the density of states): 34 s on 4 vCPUs (Intel Xeon).", "Our DFT code, r²SCAN+rVV10+SOC single point with density of states (7 atoms, 147 k-points, 1,176-point k-mesh for the density of states): 29 s on 16 vCPUs (Intel Xeon).", "Together these used 29 vCPU-minutes."]}}